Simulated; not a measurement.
{"formula": "Rb2CaNiF6", "space_group": "Fm-3m", "property": "effective masses", "method": {"name": "r²SCAN+U without spin–orbit coupling or phonons, as the bare bands' conductivity masses, averaged over each edge's carriers at 300 K", "program": "The DFT code and BoltzTraP2 26.3.1"}, "notes": ["The distance to the next band is the least at one k-point, among the states within 0.1 eV of the edge.", "The masses are averaged over magnetic domains.", "The moments are held in their order, which a real crystal may have lost at 300 K. Another order, even of nearly the same energy, can halve or double a heavy mass.", "Values are capped at 50 mₑ. A heavier mass is only rough, and the interpolation's noise can make it far too light.", "These masses can depend strongly on the U, and with the same U two codes differed by a quarter in one of our tests. Real carriers in such a crystal may hop as small polarons, which are left out.", "The remaining notes are on the crystal's structure and ground state.", "In our tests on five chlorides and bromides, the gap in r²SCAN with a U was up to 1.5 eV too narrow. We have tested no fluoride, whose gap may be several eV too narrow.", "r²SCAN+U can choose the wrong magnetic order, or give one to a crystal that really has none."], "caution": "Some of these results are doubtful; see the notes after them.", "values": {"electron_mass_mₑ": "over 50", "electron_density_of_states_mass_mₑ": 47, "effective_density_of_conduction_states_at_300_K_per_cm3": 8.1e+21, "distance_to_the_next_conduction_band_of_its_spin_eV": 0.0, "hole_mass_mₑ": 36, "hole_density_of_states_mass_mₑ": 36, "effective_density_of_valence_states_at_300_K_per_cm3": 5.5e+21, "distance_to_the_next_valence_band_of_its_spin_eV": 0.0}, "structure": {"cell": {"a": 8.501}, "sites": [["Rb", "8c", 0.25, 0.25, 0.25], ["Ca", "4a", 0, 0, 0], ["Ni", "4b", 0.5, 0.5, 0.5], ["F", "24e", 0.2624, 0, 0]], "relaxed_in": "r²SCAN+U (U = 2.4 eV on Ni)", "starting_structure": "a calculated one from the Alexandria database"}, "ground_state": {"method": "r²SCAN+U", "program": "dft", "energy_above_hull_meV_per_atom": 0, "magnetic_order": "antiferromagnetic", "kind_of_order_is_decided_in_this_method": false}, "notes_on_the_results": {"notes": ["Electrons: 530 mₑ in all directions. Their density-of-states mass, with all bands and valleys, is 47.0 mₑ. At the edge's own wavevector, the next band of its spin lies 0.02 eV higher. Among the states within 0.1 eV of the edge, that vertical distance falls to zero.", "The magnetic cell is twice as large as the crystal's primitive cell. That folds the bands, so the next band can be the same one, brought from another wavevector.", "The remaining notes are on the crystal's structure and ground state.", "The magnetic order is undecided, since the lowest states are too close to rank with confidence.", "The gap depends on the order: in r²SCAN+U and on the same k-points, another state, with a net moment of 2.0 μB per formula unit, has a gap that is 0.10 eV narrower."], "on_the_method": {"known_error": "We have no test on magnets or on bands as narrow as its electrons' and holes', whose masses depend strongly on the functional and the U, and whose real carriers often hop as small polarons."}}, "run_times": {"this_property": ["r²SCAN+U single point with band energies, 5 runs (20 atoms, 108 k-points, spin-polarised): from 11 s (bands at 1 k-point) to 43 s (bands at 320 k-points) on 16 vCPUs (AMD EPYC), summing to 2.0 min.", "BoltzTraP2, band interpolation and Boltzmann transport (20 atoms, 14 bands, 95 irreducible k-points): 8 s on 4 vCPUs (AMD EPYC).", "Together these used 33 vCPU-minutes."]}}